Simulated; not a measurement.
{"formula": "Pr5Si4", "space_group": "P4_12_12", "property": "orbital make-up of the electronic states", "method": {"name": "r²SCAN, with Löwdin's projections of the states", "program": "our DFT code", "known_error": "In our tests on 61 crystals, our DFT code and VASP agreed within 0.05 eV on a centre and 1 point on a share nine times in ten, but another choice of orbitals often changes a share by 10 to 60% of itself, and typically moves a centre by 0.1 eV, or by 0.3 for an early metal's d and 0.7 for a metal's p."}, "notes": ["Our DFT code projects the states on free atoms' orbitals, made orthogonal by Löwdin's method, and our own script averages over energy, so counts and shares are approximate.", "The remaining notes are on the crystal's structure and ground state.", "Pr is calculated as trivalent, with its 4f electrons held in the core, so their moment and levels are left out. Its PAW file is pslibrary's, regenerated with an added f projector that was set by agreement with VASP."], "caution": "The crystal's structure or ground state is in some doubt; see the notes after the results.", "structure": {"cell": {"a": 7.959, "c": 15.393}, "sites": [["Pr", "4a", 0.191, 0.191, 0], ["Pr", "8b", 0.0103, 0.6215, 0.6977], ["Pr", "8b", 0.0204, 0.1272, 0.6249], ["Si", "8b", 0.0781, 0.2887, 0.809], ["Si", "8b", 0.169, 0.803, 0.9532]], "relaxed_in": "r²SCAN", "starting_structure": "a measured one from the Crystallography Open Database"}, "values": {"filled_shells": null, "shares_at_the_fermi_level_percent": null}, "ground_state": {"method": "r²SCAN", "program": "our DFT code", "energy_above_hull_meV_per_atom": 0, "magnetic_order_without_4f_moments": "ferromagnetic"}, "notes_on_the_results": {"notes": ["A run for this analysis departs from the ground state's: a moment differs by 0.21 μB. So one of the two isn't converged, or they are in different states. For that reason its figures, which follow, don't count as the crystal's values. Filled states per atom, of the shells that this analysis covers, with their centre, and in brackets their mean energies around the 10% and the 90% mark: Pr 5d, 2.2 electrons at −1.78 eV (−5.68 to −0.18); Si 3p, 3.0 electrons at −2.16 eV (−4.28 to −0.94). Energies are from the Fermi level, and states are counted down to −17 eV. A shell may have gaps between its marks, and a little weight in a distant band can pull either one far out. The d shell of Pr is wide enough to take in part of its neighbours' states, so its count can be too high.", "A run for this analysis departs from the ground state's: a moment differs by 0.21 μB. So one of the two isn't converged, or they are in different states. For that reason its figures, which follow, don't count as the crystal's values. States at the Fermi level, per eV and per atom of each element: Pr 5d 1.004 and Si 3p 0.174. So the states there are 80% Pr 5d, 11% Si 3p and 8% in other orbitals. The d shell of Pr is wide enough to take in part of its neighbours' states, so its share can be too high. All the states, of both spins, per eV and atom: 0.693 at the Fermi level. Below it they average 0.820 over 0.3 eV and 0.705 over 1.5 eV, and above it 0.912 and 0.627. Within 1.5 eV of the Fermi level, and averaged over about 0.1 eV, that density is highest (1.08) at −1.30 eV, and stays above half of that from −1.63 to −0.78 eV, which reaches beyond those 1.5 eV. It is lowest (0.15) at −0.60 eV.", "The remaining notes are on the crystal's structure and ground state.", "DFT often gives a metal weak moments, outside its 4f shells, that the real one lacks, so this one's may not be real. In the real crystal, ordered 4f spins can induce such weak moments, and set their order."]}, "run_times": {"this_property": ["Our DFT code, r²SCAN single point with density of states, 2 runs (36 atoms, 405-point k-mesh for the density of states, spin-polarised): 17 min (75 k-points) and 29 min (196 k-points) on 16 vCPUs (AMD EPYC)."]}}